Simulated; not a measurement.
{"title": "Diffusion of Ti through θ-TaN, by Ta vacancies", "series": ["Guests in θ-TaN, on the Ta site", "Ti in conducting nitrides, on a metal's site"], "method": "Plane-wave PAW DFT in our DFT code, in a neutral periodic cell of the ideal crystal, of fixed size, at 0 K, with no zero-point energy or spin–orbit coupling. The learned potential PET-OMat-S 1.0 proposed starting structures, and gives none of the values. r²SCAN relaxed them with quicker settings: a 2×2×2 k-mesh, a smearing of 0.2 eV, coarser grids, larger cores for a host's late metals, and plane waves that fade out around 390 eV. r²SCAN's energies are single points at those structures, on a 6×6×6 mesh (interpolated from a coarser one) with that cutoff at 510 eV and a search for lower electronic and magnetic states, and are extrapolated from a smearing of 0.1 eV to none. PBEsol, RPBE and optB86b-vdW gave single points on the coarse mesh, with spin only where r²SCAN has moments and with those structures stretched to each one's own lattice, and take r²SCAN's correction for the mesh. Tantalum has 13 valence electrons. ", "search": "The potential found 9 forms and tried 44 paths between them. r²SCAN then made 13 relaxations, screened the saddles that could matter by single points, and made 9 climbing-image elastic bands, from bent starts. No saddle's vibrations were calculated. The search allows one vacancy, within 5.2 Å of the guest, and at most one host atom on a wrong site, so it leaves out clusters of vacancies. This is diffusion through the perfect lattice, while in a real film grain boundaries are often much faster.", "definitions": "The migration barrier is the highest saddle of the lowest path found on which the guest can travel without end, over the defect's lowest form. The pair has to travel as a whole, so the vacancy must also get round the guest, or leave it and come back. A binding energy is positive where the two attract. The activation energies are the highest saddle over the lone guest on its site, with and without the cost of making the vacancy, and hold at low temperature while few guests are paired. But where a vacancy costs less than the binding energy, most guests on these sites are paired in equilibrium, so the one with equilibrium vacancies counts from the pair, and equals the migration barrier. Clusters aren't allowed for. A guest that prefers another sort of site has to pay that difference too. A removed host atom goes to a reservoir at either of two limits. Each is where the host meets that pure element (body-centred cubic Ta; N₂ gas) or, if that comes first, where the other element's vacancies cost nothing. Each method has its own limits, which are named as in r²SCAN. These are outer bounds, which ignore antisites, the host's other compounds and any that the guest would form. A relaxation volume is by how much the defect would swell the crystal at a fixed shape (which the bulk modulus also assumes), and directions are on the conventional cell's three axes.", "known_errors": "Against measurements, the main method's activation energies with equilibrium vacancies, taken at a pure element's chemical potential or midway between the two and not at these records' narrower limits, were 51% off on average (2.25 eV, and at worst 101% too high, for Mo in MoSi₂) for 10 cases in TiC, ZrC, NbC, NiAl, MoSi₂, TiSi₂, CoSi₂ and TiN, and 9 were too high. That misses our mark for the values. The other functionals erred alike. The cell's size and the search's limits explain a part. The rest, which wasn't tested, is probably that real samples are off stoichiometry, and diffuse by clusters of defects or along boundaries. So diffusion in a real film may be many decades faster. The barrier wasn't checked apart from the other terms. In tests, a final mesh 1.6 times as dense moved 9 barriers by 0.01 eV on average (0.4% of their size, and 0.03 eV at most), and 21 vacancies' formation energies by 0.03 eV on average (1.4% of their size, and 0.13 eV at most). Cells of twice the size moved 14 barriers by 0.09 eV on average (3.0% of their size, and 0.39 eV at most), and 12 vacancies' formation energies by 0.07 eV on average (2.3% of their size, and 0.29 eV at most). VASP in our DFT code's place moved 7 barriers by 0.01 eV on average (0.3% of their size, and 0.02 eV at most), and 4 vacancies' formation energies by 0.01 eV on average (0.3% of their size, and 0.02 eV at most). The search can miss a lower path or form. Of 53 routes that a test searched again, twice as hard and with other potentials, 4 ended with a saddle or a resting form over 0.1 eV lower, and 2 with one that much higher, by up to 23% of the barrier. Binding energies are less sure in proportion. The denser mesh moved 7 of them by 0.03 eV on average (9% of their size, and 0.06 eV at most), and the larger cells moved 10 by 0.04 eV (10%, and 0.14 eV at most).", "doubts": ["Some of these results are doubtful; see the notes after them."], "host": {"name": "θ-TaN", "structure": "WC type", "space_group": "P-6m2 (187)", "r²SCAN lattice constants, Å": [2.936, 2.936, 2.885], "r²SCAN bulk modulus, GPa": 357, "supercell": "128 sites, at least 11.54 Å from their images", "formation energy, eV per atom": {"r²SCAN": -1.33, "PBEsol": -1.33, "RPBE": -0.94, "optB86b-vdW": -1.33}, "r²SCAN mean Bader charges, e": {"Ta": 1.66, "N": -1.66}, "r²SCAN chemical potentials, in eV from the pure elements'": {"Ta-rich": {"Ta": 0.0, "N": -2.65}, "N-rich": {"Ta": -2.65, "N": 0.0}}}, "values": {"migration barrier, eV": {"r²SCAN": 3.66, "PBEsol": 3.63, "RPBE": 3.46, "optB86b-vdW": 3.57}, "vacancy's formation energy, eV": {"against pure Ta": {"r²SCAN": 3.66, "PBEsol": 3.68, "RPBE": 3.01, "optB86b-vdW": 3.66}, "Ta-rich": {"r²SCAN": 3.66, "PBEsol": 3.68, "RPBE": 3.01, "optB86b-vdW": 3.66}, "N-rich": {"r²SCAN": 1.0, "PBEsol": 1.01, "RPBE": 1.12, "optB86b-vdW": 0.99}}, "activation energy with equilibrium vacancies, eV": {"Ta-rich": {"r²SCAN": 7.19, "PBEsol": 7.24, "RPBE": 6.4, "optB86b-vdW": 7.17}, "N-rich": {"r²SCAN": 4.54, "PBEsol": 4.57, "RPBE": 4.51, "optB86b-vdW": 4.5}}, "binding energy of the lowest pair, eV": {"r²SCAN": 0.12, "PBEsol": 0.07, "RPBE": 0.08, "optB86b-vdW": 0.06}, "activation energy at a fixed concentration of vacancies, eV": {"r²SCAN": 3.54, "PBEsol": 3.56, "RPBE": 3.39, "optB86b-vdW": 3.51}, "r²SCAN binding energy of a pair 5.09 Å apart, partly with the quicker settings, eV": 0.0, "the path's highest hop that moves the guest": {"in which": "the guest moves 2.92 Å", "its top over the lowest pair, eV": {"r²SCAN": 2.79, "PBEsol": 2.78, "RPBE": 2.64, "optB86b-vdW": 2.74}}, "directions": "That barrier is for travel within the (0 0 1) plane or any equivalent. No way in all three dimensions was established. A vacancy that goes further than 5.2 Å from the guest wasn't tried, and might open more directions at that barrier.", "agreement": "r²SCAN, PBEsol, RPBE and optB86b-vdW put the migration barrier from 3.46 to 3.66 eV, a spread of 5% of r²SCAN's value."}, "rates": {"about": "Each is log₁₀ of a rate in s⁻¹, as ν exp(−E/kT) with that functional's energy. ν is 3.5 THz, the frequency in a sine-shaped well of the limiting hop's r²SCAN height, length and mass. That leaves out the entropy and the number of equivalent hops, which can add two or more decades, and an error of 0.1 eV is 0.75 decades at 400 °C.", "one pair's passages over the highest saddle": {"100 °C": {"r²SCAN": -36.9, "PBEsol": -36.5, "RPBE": -34.2, "optB86b-vdW": -35.7}, "400 °C": {"r²SCAN": -14.9, "PBEsol": -14.6, "RPBE": -13.4, "optB86b-vdW": -14.2}, "800 °C": {"r²SCAN": -4.6, "PBEsol": -4.5, "RPBE": -3.7, "optB86b-vdW": -4.2}}}, "the lowest form, in r²SCAN": {"form": "The guest is on a site of Ta, 0.05 Å from its centre. Empty site: Ta (2.9 Å from the guest).", "guest's nearest atoms' distances, Å": {"N": [2.19, 2.19, 2.21, 2.21, 2.25, 2.25], "Ta": [2.81]}, "guest's Bader charge, e": 1.62, "guest's Bader volume, Å³": 8.8, "guest's moment, μB": 0.08, "relaxation volume, Å³": -5.9, "atoms around the guest (x y z from it, Å)": "N 1.42 -0.76 -1.48; N 1.42 -0.76 1.48; N -0.05 1.68 -1.44; N -0.05 1.68 1.44; N -1.50 -0.88 -1.42; N -1.50 -0.88 1.42; Ta 2.81 -0.04 0.00; Ta -0.04 -0.01 -2.86; Ta -0.04 -0.01 2.86; Ta 1.41 2.51 0.00; Ta -1.51 2.52 0.00; Ta -2.96 -0.03 0.00; Ta -1.49 -2.59 0.00"}, "the highest saddle, in r²SCAN": {"on a hop in which": "an atom of Ta moves 2.82 Å", "that atom's nearest atoms' distances, Å": {"N": [1.96, 1.96, 2.48, 2.48, 2.48, 2.48], "Ta": [2.52]}, "guest's nearest atoms' distances, Å": {"N": [2.21, 2.21, 2.21, 2.21, 2.24, 2.24], "Ta": [2.83]}, "guest's Bader charge, e": 1.53, "guest's Bader volume, Å³": 9.2, "guest's moment, μB": 0.49, "relaxation volume, Å³": -3.1, "atoms around the guest (x y z from it, Å)": "N -1.44 -0.87 1.43; N -1.44 -0.87 -1.43; N 0.03 1.69 -1.43; N 0.03 1.69 1.43; N 1.40 -0.81 1.54; N 1.40 -0.81 -1.54; Ta 2.45 -1.41 0.00; Ta 0.01 -0.01 -2.88; Ta 0.01 -0.01 2.88; Ta -2.89 -0.02 0.00; Ta -1.43 2.52 0.00; Ta -1.39 -2.57 0.00; Ta 1.53 2.49 0.00"}, "path": {"about": "Energies here are r²SCAN's with the quicker settings, over form A, which is the lowest with the final ones. These hops can be repeated without end, and each round advances the guest by 2.54 Å along [1 2 0] on average.", "forms": {"A": {"energy, eV": 0.0, "form": "The guest is on a site of Ta, 0.05 Å from its centre. Empty site: Ta (2.9 Å from the guest)."}}, "hops": [{"from": "A", "to": "A", "in which": "an atom of Ta moves 2.82 Å", "top, eV": 3.61}, {"from": "A", "to": "A", "in which": "an atom of Ta moves 2.89 Å", "top, eV": 3.42}, {"from": "A", "to": "A", "in which": "the guest moves 2.92 Å", "top, eV": 2.78}]}, "notes_on_the_results": {"doubts": ["The search stopped with hops still untried that might give a lower path."]}, "run_times": ["r²SCAN relaxation of the perfect supercell, in our DFT code (128 atoms): 56 s on 16 vCPUs (AMD EPYC).", "r²SCAN single points at the full cutoff, on the fine mesh with a search for lower electronic states, and on the coarse mesh, in our DFT code, 7 runs (127 to 128 atoms): 532 to 9,487 s each on 16 vCPUs (AMD EPYC, Intel Xeon).", "single points in PBEsol, RPBE, optB86b-vdW, in our DFT code, 4 runs (127 to 128 atoms): 117 to 6,250 s each on 8 vCPUs (AMD EPYC).", "relaxations of a reference crystal or molecule in each functional, in our DFT code, 8 runs (1 to 2 atoms): 5 to 23 s each on 8 vCPUs (AMD EPYC).", "a search for forms and paths with the learned potential PET-OMat-S 1.0, which only proposes structures (127 atoms): 581 s on 8 vCPUs (AMD EPYC).", "a stretch of the search for the lowest path, which is many r²SCAN relaxations and elastic bands, in our DFT code, 8 runs (127 atoms): 5 to 8,146 s each on 16 vCPUs (AMD EPYC, Intel Xeon).", "single points in HSE06, in our DFT code (127 atoms): 208 s on one H100.", "a search for single sites' forms with the learned potential PET-OMat-S 1.0, which only proposes structures, 2 runs (127 to 128 atoms): 57 to 508 s each on 4 vCPUs (AMD EPYC).", "r²SCAN relaxations of one site, in our DFT code, 2 runs (127 to 128 atoms): 99 to 307 s each on 8 vCPUs (AMD EPYC)."]}